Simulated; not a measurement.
{"formula": "NH4(H3PO4)(H2PO4)", "space_group": "P2_1/c", "property": "Bader charges", "method": {"name": "r²SCAN+rVV10, with Bader's analysis of the density", "program": "our DFT code", "known_error": "In our tests on over 100 crystals, our DFT code's and VASP's mean charges of an element differed by 0.01 e in the median, and by about 0.3 e at most, in perchlorates, where our DFT code's match a calculation with all the electrons."}, "notes": ["Sites are numbered by element in the order of the structure's list, and are given only where an element's atoms differ by 0.05 e or more.", "A Bader charge is not an oxidation state: in a salt it's usually smaller, and in an alloy it also counts how the atoms share the space.", "Our own script averages the atoms' charges, and gives any maximum of the density on a bond between two like atoms of a non-metal or metalloid to those atoms.", "The remaining notes are on the crystal's structure and ground state.", "In a crystal of molecules, the gap in r²SCAN+rVV10 was typically 35 to 45% narrower than by G₀W₀ in our tests."], "values": {"mean_charges_e": {"N": -1.16, "H": 0.6, "P": 3.88, "O": -1.5}, "charges_of_unlike_sites_e": {"H1": 0.67, "H2": 0.67, "H3": 0.51, "H4": 0.49, "H5": 0.53, "H6": 0.67, "H7": 0.5, "H8": 0.67, "H9": 0.67, "O1": -1.48, "O2": -1.53, "O3": -1.47, "O4": -1.53, "O5": -1.5, "O6": -1.47, "O7": -1.47, "O8": -1.53}, "mean_basin_volumes_Å3": {"N": 15.4, "H": 1.9, "P": 2.8, "O": 17.2}}, "structure": {"cell": {"a": 10.004, "b": 7.602, "c": 9.542, "beta": 102.96}, "sites": [["N", "4e", 0.235, 0.2469, 0.003], ["H", "4e", 0.0742, 0.5069, 0.6825], ["H", "4e", 0.102, 0.7095, 0.0204], ["H", "4e", 0.1833, 0.2269, 0.0835], ["H", "4e", 0.2003, 0.1411, 0.4478], ["H", "4e", 0.2155, 0.1397, 0.9341], ["H", "4e", 0.2653, 0.5472, 0.2323], ["H", "4e", 0.3377, 0.239, 0.5469], ["H", "4e", 0.4193, 0.6864, 0.4854], ["H", "4e", 0.4269, 0.5244, 0.8337], ["P", "4e", 0.0753, 0.6985, 0.3005], ["P", "4e", 0.4446, 0.6933, 0.1948], ["O", "4e", 0.0722, 0.1273, 0.1961], ["O", "4e", 0.0733, 0.7012, 0.6629], ["O", "4e", 0.1093, 0.6614, 0.9243], ["O", "4e", 0.1739, 0.5443, 0.3225], ["O", "4e", 0.3353, 0.547, 0.1638], ["O", "4e", 0.4116, 0.6523, 0.5844], ["O", "4e", 0.4203, 0.1083, 0.3299], ["O", "4e", 0.4576, 0.7275, 0.8422]], "relaxed_in": "r²SCAN+rVV10", "starting_structure": "a measured one from the Crystallography Open Database"}, "ground_state": {"method": "r²SCAN+rVV10", "program": "our DFT code", "energy_above_hull_meV_per_atom": 0, "magnetic_order": "none"}, "run_times": {"this_property": ["Our DFT code, r²SCAN+rVV10 single point with Bader charges (80 atoms, 54 k-points): 53 s on 16 vCPUs (Intel Xeon)."]}}